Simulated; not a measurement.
{"formula": "RhPd5In6", "space_group": "Cmmm", "property": "relaxed structure and formation energy", "method": {"name": "r²SCAN", "program": "dft", "known_error": "On alloys and other crystals with few anions or none in our tests, it missed measured formation enthalpies by 0.05 eV per atom and volumes by 1.5% on average. Its competing phases and elements may have used any of our builds. Put on one zero, their energies agreed within 0.13 meV per atom in nine of ten, but about one magnetic run in fifty ended in another state."}, "notes": ["A learned potential took the relaxation's first steps, and DFT finished it. No distortion of lower symmetry was looked for, except any that an order of spins or orbitals brings, so the crystal may be unstable against one.", "The hull is built from a list of measured and predicted phases of these elements, in the same method. Most of those were relaxed by a learned potential and then loosely by DFT, which in a few left the potential's cell as it was.", "In our tests the cohesive energies of 22 transition metals missed by 0.4 eV per atom on average, and a compound carries its elements' errors in proportion.", "The states at the Fermi level are averaged over about 0.1 eV.", "A label such as Pd1 counts that element's sites, in the structure's order.", "The formation energy is relative to fcc Rh, fcc Pd (ferromagnetic in r²SCAN, unlike the real metal; the moments lower that metal by about 10 meV per Pd atom) and tetragonal In."], "structure": {"cell": {"a": 4.607, "b": 13.851, "c": 6.496}, "sites": [["Rh", "2a", 0, 0, 0], ["Pd", "2d", 0, 0, 0.5], ["Pd", "4i", 0, 0.3314, 0], ["Pd", "4j", 0, 0.3309, 0.5], ["In", "4l", 0, 0.5, 0.2466], ["In", "8n", 0, 0.1645, 0.2483]], "relaxed_in": "r²SCAN", "before_relaxation": {"source": "a calculated one from the Alexandria database", "space_group": "P2/m", "cell": {"a": 4.614, "b": 6.661, "c": 7.283, "beta": 107.72}, "sites": [["Rh", "1a", 0, 0, 0], ["Pd", "1b", 0, 0.5, 0], ["Pd", "2m", 0.333, 0, 0.6625], ["Pd", "2n", 0.3322, 0.5, 0.6623], ["In", "2j", 0.5, 0.2464, 0], ["In", "4o", 0.1637, 0.2485, 0.3295]]}}, "values": {"formation_energy_eV_per_atom": -0.548, "energy_above_hull_meV_per_atom": 15, "cohesive_energy_eV_per_atom": 3.91, "band_gap_eV": 0.0, "states_at_fermi_level_per_eV_per_atom": 0.36, "unenhanced_sommerfeld_coefficient_mJ_per_K2_per_mol_of_atoms": 0.84, "density_g_per_cm3": 10.61, "volume_Å3_per_atom": 17.27, "magnetic_order": "none", "dimensions_of_bonding": 3, "is_polar": false, "nearest_neighbours_Å": {"Rh–In": 2.79, "Pd–In": 2.8}, "neighbours": {"Rh": "8 In (4 at 2.79 and 4 at 2.81 Å) and 6 Pd (2 at 3.25 and 4 at 3.28 Å)", "Pd1": "8 In (4 at 2.80 and 4 at 2.83 Å), 2 Rh at 3.25 Å and 4 Pd at 3.29 Å", "Pd2": "8 In (4 at 2.81, 2 at 2.82 and 2 at 2.83 Å), 4 Pd (2 at 3.22 and 2 at 3.25 Å) and 2 Rh at 3.28 Å", "Pd3": "8 In (6 at 2.83 and 2 at 2.86 Å) and 6 Pd (2 at 3.21, 2 at 3.25 and 2 at 3.29 Å)", "In1": "2 Rh at 2.81 Å, 6 Pd (4 at 2.83 and 2 at 2.86 Å) and 6 In (1 at 3.20, 4 at 3.24 and 1 at 3.29 Å)", "In2": "1 Rh at 2.79 Å, 7 Pd at 2.80 to 2.83 Å and 6 In at 3.23 to 3.30 Å"}, "lowest_mixture_of_other_formulas": [{"formula": "Pd13In9", "space_group": "P-3m1", "share_of_atoms": 0.436, "formation_energy_eV_per_atom": -0.588, "structure_is_by_analogy": true}, {"formula": "Pd2In3", "space_group": "P-3m1", "share_of_atoms": 0.397, "formation_energy_eV_per_atom": -0.556, "structure_is_from": "the Materials Project"}, {"formula": "RhIn", "space_group": "Pm-3m", "share_of_atoms": 0.167, "formation_energy_eV_per_atom": -0.515, "structure_is_from": "the Materials Project"}], "energy_above_that_mixture_meV_per_atom": 15}, "notes_on_the_results": {"notes": ["The crystal's relaxation began in space group P2/m with 12 atoms in the primitive cell, and ended within 0.03 Å of the higher symmetry of space group Cmmm.", "Another structure of this formula, one from Alexandria in space group P2/m, lies 1 meV per atom above the crystal, which counts as a tie, and has nearly the same volume.", "No lower state came from starting with parallel or opposed spins."]}, "run_times": {"relaxation_and_ground_state": ["The learned potential PET-MAD, first guess at the structure, which DFT may not use (12 atoms): 10 s on 4 vCPUs (Intel Xeon).", "r²SCAN single point, 5 runs (12 atoms): from 15 s (162 k-points, light settings) to 19 s (48 k-points, spin-polarised) on 4 vCPUs (AMD EPYC), summing to 84 s.", "r²SCAN single point, 7 runs (spin-polarised, light settings): from 9 s (12 atoms, 162 k-points) to 39 s (24 atoms, 90 k-points) on 16 vCPUs (AMD EPYC), summing to 2.4 min.", "r²SCAN relaxation, 2 runs (12 atoms): 19 s (200 k-points, 7 steps) and 23 s (440 k-points, 4 steps) on 16 vCPUs (AMD EPYC).", "r²SCAN single point with band energies (12 atoms, 216 k-points, bands at 320 k-points): 21 s on 16 vCPUs (AMD EPYC).", "Together these used 61 vCPU-minutes."]}}